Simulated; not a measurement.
{"formula": "Ag8P", "space_group": "I4/mmm", "property": "optical response and colour of a metal", "method": {"name": "r²SCAN", "program": "dft", "known_error": "In our tests on 21 metals, its reflectance near 633 nm missed the measured one by 4 percentage points in the median, but by 19 to 28 in copper, TiN and AuAl₂, and in an earlier test by 38 in VN."}, "notes": ["The spectrum is that of independent particles, without local fields or spin–orbit coupling. The free electrons' damping isn't calculated, but taken as 0.1 eV. The transitions between bands are smeared by 0.1 eV, and their lifetimes, which would smooth peaks and dips, are left out.", "A reflectance is a flat surface's at normal incidence, and the colour is that of its mirror reflection in daylight. They and ε are means over polarisations. The film is free-standing and has that mean ε, and the sunlight is AM1.5G. The sphere is far smaller than the wavelength, and a value for a range is a mean over photon energy.", "r²SCAN puts the filled d bands of Ag too high, so any transitions from them begin too low, in a true metal by some tenths of an eV.", "The lowest plasmon is taken as the first energy at which ε₁ rises through zero with an ε₂ under 2, or under 5 if that zero is sharp."], "values": {"unscreened_plasma_energy_of_free_electrons_eV": 4.88, "least_unscreened_plasma_energy_over_polarisations_eV": 4.76, "polarisation_of_plasmon_and_onset": "none, as they are those of the mean ε", "lowest_plasmon_eV": null, "interband_onset_eV": null, "reflectance_percent": {"450 nm": 63, "550 nm": 66, "633 nm": 71, "650 nm": 72}, "permittivity_at_633_nm": {"ε1": -14, "ε2": 13}, "interband_ε2": {"0.5 eV": 68, "0.75 eV": 69, "1 eV": 62, "1.25 eV": 42, "1.5 eV": 25, "2 eV": 13, "3 eV": 6.1, "5 eV": 4.2}, "plasmonic_quality_−ε1/ε2_at_633_nm": 1.0, "colour_CIELAB": {"L*": 85, "a*": 4, "b*": 4, "C*": 5}, "sunlight_absorbed_by_an_opaque_piece_percent": 29, "daylight_through_a_10_nm_film_percent": 33, "width_of_hyperbolic_range_eV": 0.0, "absorption_of_a_small_sphere_in_water_um2_per_um3": {"400 to 700 nm": 23, "700 to 1350 nm": 3.1}, "mean_interband_ε2_from_800_to_2500_nm": 54}, "structure": {"cell": {"a": 8.674, "c": 4.092}, "sites": [["Ag", "8h", 0.3345, 0.3345, 0], ["Ag", "8i", 0.3322, 0, 0], ["P", "2a", 0, 0, 0]], "relaxed_in": "r²SCAN", "starting_structure": "a calculated one from the Alexandria database"}, "ground_state": {"method": "r²SCAN", "program": "dft", "energy_above_hull_meV_per_atom": 95, "magnetic_order": "none"}, "notes_on_the_results": {"notes": ["The free electrons' plasma energy is 4.88 eV (4.8 across c and 5.1 along c). The mean ε₁ first rises through zero at 7.49 eV, but with an ε₂ of 2.7 that is too damped to count as a plasmon. With such a loss a zero counts only if its width is under a fifth of its energy, and this one's width is more than that energy. The mean ε has no plasmon up to 22 eV.", "Up to 8 eV, the mean ε₂ of the transitions between bands has local peaks of 73 at 0.6 eV and 6.0 at 3.8 eV. It is already over 1 at 0.3 eV, the lowest energy that is looked at, so no onset is given.", "At 633 nm, by axis, ε is −16 + 13i across c and −9.0 + 14i along c. Depending on the polarisation, it reflects 75% across c and 64% along c, a contrast of 12 points by the unrounded values.", "Between 0.5 and 5 eV, a small sphere of it in water absorbs with its most prominent peak at 3.35 eV, where its cross-section for each volume is 76 μm² per μm³ and ε is −3.1 + 4.6i for the polarisation that absorbs most. By 5 eV that cross-section has risen further, to 95. The sphere's plasmon needs ε₁ near −3.5 and a small ε₂.", "From 7.45 eV to 7.85 eV, ε₁ is negative for one polarisation and positive for another. But to count as hyperbolic it has to be larger in size than ε₂ in both, and no such range is 0.05 eV wide. Within that stretch it comes nearest at 7.68 eV, where ε is 0.15 + 2.6i across c and −0.10 + 2.8i along c."]}, "run_times": {"this_property": ["r²SCAN single point with independent-particle optics (9 atoms, 375 k-points, 126 bands, k·p interpolation between the k-points): 94 s on 4 vCPUs (Intel Xeon)."]}}